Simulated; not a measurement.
{"formula": "Na2Pb3Te4", "space_group": "C2/m", "property": "effective masses", "method": {"name": "r²SCAN+rVV10 without spin–orbit coupling or phonons, as the bare bands' conductivity masses, averaged over each edge's carriers at 300 K", "program": "The DFT code and BoltzTraP2 26.3.1", "known_error": "Without spin–orbit coupling, masses in compounds of Tl, Pb, Bi, Po or At can be far off, and in our tests on two lead chalcogenides were about four times the measured ones or more."}, "notes": ["A carrier's mass is the harmonic mean over directions.", "The distance to the next band is the least at one k-point, among the states within 0.1 eV of the edge.", "Spin–orbit coupling on its heavy atoms can change the masses markedly.", "Coordinates of k are in the reciprocal axes of the conventional cell.", "The remaining notes are on the crystal's structure and ground state.", "Without spin–orbit coupling, the gap in r²SCAN+rVV10 of a compound of Pb, Bi or Po can be far wider than the real one, as it is in PbTe and Bi₂Te₃.", "With spin–orbit coupling a gap in r²SCAN+rVV10 is usually too narrow, so it needn't be nearer the real one than the gap without."], "structure": {"cell": {"a": 15.314, "b": 4.662, "c": 11.935, "beta": 127.78}, "sites": [["Na", "4i", 0.361, 0, 0.6325], ["Pb", "2a", 0, 0, 0], ["Pb", "4i", 0.1881, 0, 0.7998], ["Te", "4i", 0.2418, 0, 0.3123], ["Te", "4i", 0.4048, 0, 0.0924]], "relaxed_in": "r²SCAN+rVV10", "starting_structure": "a calculated one from the Alexandria database"}, "values": {"electron_mass_mₑ": 0.52, "electron_masses_by_direction_mₑ": {"at 16° from the normal to the bc plane": 0.21, "at 16° from c": 1.6, "along b": 4.5}, "electron_density_of_states_mass_mₑ": 1.3, "effective_density_of_conduction_states_at_300_K_per_cm3": 3.6e+19, "conduction_bottom_at": "zone-boundary point k = (0, 0, 0.5)", "distance_to_the_next_conduction_band_eV": 0.58, "hole_mass_mₑ": 0.48, "hole_masses_by_direction_mₑ": {"along b": 0.29, "at 11° from a": 0.38, "at 11° from the normal to the ab plane": 6.0}, "hole_density_of_states_mass_mₑ": 1.2, "effective_density_of_valence_states_at_300_K_per_cm3": 3.3e+19, "valence_top_at": "zone-boundary point k = (1, 0, 0)", "distance_to_the_next_valence_band_eV": 0.02}, "ground_state": {"method": "r²SCAN+rVV10", "program": "dft", "energy_above_hull_meV_per_atom": 81, "magnetic_order": "none"}, "run_times": {"this_property": ["r²SCAN+rVV10 single point with band energies, 6 runs (9 atoms, 30 k-points): from 4 s (bands at 56 k-points) to 21 s (bands at 320 k-points) on 16 vCPUs, summing to 69 s.", "BoltzTraP2, band interpolation and Boltzmann transport (9 atoms, 4 bands, 726 irreducible k-points): 28 s on 4 vCPUs (AMD EPYC).", "Together these used 20 vCPU-minutes."]}}